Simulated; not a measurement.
{"material": "amorphous Y₀.₈Ga₀.₂O₁.₅ on monolayer MoS₂", "family": "amorphous insulators on monolayer channels", "design": {"channel": "MoS2", "host": "Y", "guest": "Ga", "share": 0.2, "nitrogen": 0}, "what": "one cell of amorphous Y₀.₈Ga₀.₂O₁.₅", "formula": "Ga8Y32O60", "method": "Quenched from the melt with the learned potential PET-MAD, which also gave the vibrations, and relaxed with its cell in r²SCAN (our DFT code). The gap with vibrations is from one snapshot, so its difference from the gap at rest is noisy. A gap is at Γ. It passes over one filled level for every 20 anions, and up to as many empty ones that are spread over fewer than ten atoms. The optical permittivity is from r²SCAN in VASP.", "check_against_measurements": {"summary": "This method failed its check, against 20 barriers for holes by photoemission on MoS₂ and WS₂ of one or more layers. A change of insulator was 1.31 eV off (root mean square), where 0.5 was allowed and predicting no change gives 1.28. The values were 1.0 eV off, and the worst, one each of TiO₂ and ZnO, 2.5 eV. Three changes of channel on silica were 0.95 eV off, against 0.57. Six conduction edges by internal photoemission were from 0.4 eV too low to 1.4 eV too high. These figures are from before hydrogen was tethered to the anions in the melt. The channel's gap, which the barrier for electrons subtracts, is unchecked, as are the density, the permittivity and the bonds.", "properties": {}}, "caveats": ["By our own rule, a cell is partly crystallised if its cations' strongest Bragg peak is over half a perfect crystal's. Glassy ones have 0.15 to 0.4 of it, and some lie between.", "The hybrid's gaps of these glasses can miss those of real films by about 2 eV either way. Silica's is 9.9 eV against a measured 8.9 (Afanas'ev and Stesmans, 2000)."], "quench_ps": 13.8, "partly_crystallised": false, "density_g_cm3": 4.999, "optical_permittivity_zz": 3.715, "gap_ev": {"r2scan": 3.741, "hse06": 4.755, "dielectric_dependent_pbe0": 5.665, "dielectric_dependent_pbe0_with_vibrations": 5.337}, "cations": {"Ga": {"anions_around": 4.0, "median_bond_angstrom": 1.855}, "Y": {"anions_around": 6.438, "median_bond_angstrom": 2.299}}, "largest_force_left_ev_angstrom": 0.04, "structure_from_learned_potential": {"lattice_angstrom": [[11.331, 0.0, 0.0], [0.0, 11.331, 0.0], [0.0, 0.0, 11.331]], "sites_fractional": [["O", 0.7213, 0.5792, 0.4306], ["Y", 0.0192, 0.9466, 0.3473], ["Y", 0.9318, 0.995, 0.6453], ["Y", 0.4341, 0.4602, 0.1705], ["O", 0.4393, 0.8008, 0.9999], ["O", 0.2743, 0.1262, 0.2257], ["O", 0.2963, 0.1846, 0.4772], ["Y", 0.1983, 0.9611, 0.1139], ["Ga", 0.1109, 0.4445, 0.7648], ["Y", 0.5142, 0.8684, 0.1859], ["O", 0.5267, 0.0459, 0.2947], ["O", 0.4448, 0.6109, 0.8338], ["Y", 0.1434, 0.5328, 0.4826], ["Y", 0.4327, 0.1433, 0.6405], ["O", 0.1768, 0.874, 0.9394], ["O", 0.7893, 0.0734, 0.3257], ["O", 0.7474, 0.8976, 0.5794], ["O", 0.3341, 0.8793, 0.2284], ["Y", 0.385, 0.465, 0.7268], ["O", 0.8323, 0.5435, 0.201], ["Y", 0.932, 0.2, 0.1516], ["Ga", 0.9154, 0.9671, 0.9416], ["O", 0.5531, 0.4112, 0.324], ["O", 0.8281, 0.0666, 0.0359], ["O", 0.2158, 0.4866, 0.8793], ["Y", 0.6199, 0.4316, 0.5066], ["O", 0.277, 0.1989, 0.7307], ["Y", 0.6914, 0.2502, 0.7071], ["O", 0.2153, 0.4421, 0.6374], ["Y", 0.9178, 0.6888, 0.8702], ["O", 0.4572, 0.9453, 0.5314], ["O", 0.7849, 0.2785, 0.8759], ["Y", 0.9696, 0.6923, 0.1692], ["O", 0.0315, 0.3031, 0.741], ["O", 0.6044, 0.9972, 0.0638], ["O", 0.8822, 0.8113, 0.2962], ["O", 0.4553, 0.6441, 0.2815], ["Y", 0.169, 0.835, 0.5779], ["O", 0.7633, 0.5949, 0.9065], ["O", 0.511, 0.2519, 0.117], ["O", 0.5918, 0.8198, 0.7938], ["Y", 0.2124, 0.0373, 0.8256], ["Y", 0.492, 0.9668, 0.9044], ["O", 0.5795, 0.1267, 0.8184], ["Y", 0.4404, 0.7886, 0.6638], ["O", 0.2681, 0.7409, 0.7197], ["Ga", 0.4013, 0.5822, 0.4253], ["O", 0.0815, 0.3526, 0.4533], ["O", 0.8059, 0.685, 0.6757], ["Ga", 0.9457, 0.2418, 0.8632], ["O", 0.7539, 0.2838, 0.1361], ["O", 0.0799, 0.5835, 0.2911], ["Y", 0.6625, 0.1735, 0.9996], ["O", 0.7926, 0.3113, 0.3935], ["O", 0.9844, 0.8433, 0.5298], ["O", 0.8618, 0.8858, 0.8038], ["O", 0.1237, 0.0071, 0.6585], ["O", 0.1915, 0.923, 0.4171], ["O", 0.3781, 0.9637, 0.7511], ["Y", 0.9219, 0.4478, 0.3463], ["O", 0.4756, 0.57, 0.5676], ["O", 0.6497, 0.827, 0.3368], ["O", 0.0347, 0.0449, 0.1806], ["O", 0.9068, 0.8304, 0.0298], ["O", 0.9983, 0.1074, 0.4704], ["Y", 0.6252, 0.231, 0.2896], ["Y", 0.8206, 0.7421, 0.4708], ["Y", 0.8066, 0.4533, 0.0303], ["Y", 0.7746, 0.9171, 0.1673], ["O", 0.9888, 0.576, 0.0115], ["Ga", 0.7327, 0.8225, 0.721], ["Y", 0.5899, 0.6681, 0.9525], ["O", 0.1098, 0.8151, 0.2027], ["Ga", 0.8488, 0.172, 0.4527], ["O", 0.514, 0.336, 0.6712], ["Y", 0.2852, 0.7002, 0.9198], ["O", 0.7631, 0.4191, 0.6401], ["O", 0.2726, 0.6857, 0.4651], ["Ga", 0.3615, 0.1912, 0.1022], ["Y", 0.347, 0.022, 0.3757], ["O", 0.9502, 0.5722, 0.5028], ["Y", 0.1337, 0.4498, 0.0619], ["O", 0.5955, 0.5213, 0.0831], ["O", 0.6687, 0.7599, 0.1124], ["O", 0.2748, 0.594, 0.0966], ["O", 0.0424, 0.3413, 0.2221], ["O", 0.9951, 0.556, 0.7468], ["O", 0.3019, 0.4674, 0.3572], ["Y", 0.2104, 0.2944, 0.3165], ["O", 0.2843, 0.3378, 0.1247], ["O", 0.9854, 0.3187, 0.9992], ["O", 0.9978, 0.0824, 0.8568], ["Y", 0.6567, 0.6214, 0.254], ["Y", 0.1399, 0.2178, 0.5901], ["Ga", 0.8697, 0.5355, 0.642], ["O", 0.5973, 0.1859, 0.5009], ["Y", 0.2493, 0.7024, 0.2606], ["O", 0.3319, 0.0769, 0.9901], ["O", 0.8179, 0.1445, 0.6121], ["Y", 0.6305, 0.989, 0.4495]]}, "structure_after_r2scan": {"lattice_angstrom": [[11.506, -0.09, -0.091], [-0.09, 11.056, -0.163], [-0.091, -0.163, 11.395]], "sites_fractional": [["O", 0.7424, 0.5732, 0.4237], ["Y", 0.033, 0.9489, 0.3566], ["Y", 0.9327, 0.9955, 0.6487], ["Y", 0.4276, 0.4696, 0.1687], ["O", 0.4338, 0.7911, 0.985], ["O", 0.2858, 0.1329, 0.2262], ["O", 0.2927, 0.1853, 0.4821], ["Y", 0.1951, 0.9706, 0.1161], ["Ga", 0.104, 0.4407, 0.7725], ["Y", 0.5127, 0.8732, 0.1705], ["O", 0.5349, 0.0539, 0.2862], ["O", 0.4346, 0.5889, 0.8236], ["Y", 0.1551, 0.5432, 0.4984], ["Y", 0.4236, 0.1339, 0.6445], ["O", 0.1754, 0.8765, 0.9396], ["O", 0.793, 0.0651, 0.3197], ["O", 0.7507, 0.8826, 0.5713], ["O", 0.3362, 0.8867, 0.2189], ["Y", 0.3643, 0.4082, 0.7611], ["O", 0.8362, 0.55, 0.199], ["Y", 0.9193, 0.2074, 0.1732], ["Ga", 0.8996, 0.9685, 0.946], ["O", 0.5554, 0.4268, 0.3172], ["O", 0.8209, 0.0669, 0.0471], ["O", 0.2104, 0.4729, 0.8895], ["Y", 0.6221, 0.4304, 0.5029], ["O", 0.284, 0.2179, 0.7483], ["Y", 0.6863, 0.2402, 0.6934], ["O", 0.2109, 0.4348, 0.649], ["Y", 0.9096, 0.6913, 0.8746], ["O", 0.4725, 0.9848, 0.5235], ["O", 0.7816, 0.2613, 0.8625], ["Y", 0.9761, 0.6969, 0.1716], ["O", 0.0298, 0.291, 0.7478], ["O", 0.5893, 0.9953, 0.04], ["O", 0.8888, 0.8149, 0.3039], ["O", 0.4546, 0.6526, 0.2785], ["Y", 0.1961, 0.8616, 0.5973], ["O", 0.7593, 0.5904, 0.9082], ["O", 0.5103, 0.2585, 0.1064], ["O", 0.5811, 0.803, 0.7784], ["Y", 0.202, 0.0523, 0.8357], ["Y", 0.4773, 0.9559, 0.8844], ["O", 0.5688, 0.1155, 0.8027], ["Y", 0.4276, 0.7104, 0.6741], ["O", 0.2489, 0.7178, 0.7235], ["Ga", 0.4114, 0.5826, 0.418], ["O", 0.0875, 0.3606, 0.4539], ["O", 0.8103, 0.6798, 0.6807], ["Ga", 0.94, 0.2373, 0.8687], ["O", 0.7461, 0.2887, 0.1229], ["O", 0.0799, 0.6057, 0.3153], ["Y", 0.6566, 0.1692, 0.9894], ["O", 0.8296, 0.2971, 0.3507], ["O", 0.0044, 0.847, 0.5417], ["O", 0.8448, 0.8894, 0.8056], ["O", 0.1199, 0.0308, 0.6644], ["O", 0.2083, 0.9169, 0.4195], ["O", 0.345, 0.9615, 0.7363], ["Y", 0.9308, 0.4628, 0.3517], ["O", 0.4926, 0.568, 0.5544], ["O", 0.6479, 0.8342, 0.3201], ["O", 0.0454, 0.0669, 0.2024], ["O", 0.9073, 0.8315, 0.0341], ["O", 0.9969, 0.1115, 0.4803], ["Y", 0.6281, 0.24, 0.276], ["Y", 0.8467, 0.7353, 0.4792], ["Y", 0.8124, 0.4531, 0.0307], ["Y", 0.7751, 0.9124, 0.178], ["O", 0.9902, 0.5801, 0.0124], ["Ga", 0.7229, 0.816, 0.7129], ["Y", 0.5859, 0.6598, 0.9481], ["O", 0.1116, 0.8274, 0.2075], ["Ga", 0.8498, 0.1702, 0.4465], ["O", 0.5108, 0.3251, 0.6697], ["Y", 0.2712, 0.6965, 0.9248], ["O", 0.7689, 0.4067, 0.6298], ["O", 0.2982, 0.6916, 0.4827], ["Ga", 0.3643, 0.1949, 0.0999], ["Y", 0.3592, 0.0287, 0.3717], ["O", 0.963, 0.5705, 0.5219], ["Y", 0.1287, 0.4488, 0.0662], ["O", 0.5838, 0.5237, 0.0805], ["O", 0.6647, 0.7593, 0.1039], ["O", 0.2617, 0.6036, 0.1056], ["O", 0.0464, 0.3563, 0.2212], ["O", 0.9869, 0.5463, 0.7636], ["O", 0.3009, 0.4713, 0.358], ["Y", 0.206, 0.2969, 0.3143], ["O", 0.2819, 0.3403, 0.1204], ["O", 0.9734, 0.3188, 0.006], ["O", 0.9935, 0.0762, 0.867], ["Y", 0.6583, 0.624, 0.2531], ["Y", 0.1401, 0.2263, 0.5895], ["Ga", 0.8727, 0.5275, 0.6483], ["O", 0.6266, 0.223, 0.4743], ["Y", 0.2501, 0.7184, 0.2764], ["O", 0.3293, 0.0778, 0.9872], ["O", 0.7985, 0.1213, 0.5923], ["Y", 0.6419, 0.9939, 0.444]]}, "run_times": ["r²SCAN and HSE06 on the channel in our DFT code, 2 runs (3 to 12 atoms): 8 to 30 s each on 16 vCPUs (AMD EPYC, Intel Xeon).", "melt, quench and vibrations of the glass with PET-MAD, 6 runs (100 atoms): 1,269 to 1,953 s each on 4 vCPUs (AMD EPYC).", "r²SCAN relaxation of the glass in our DFT code, 6 runs (100 atoms): 99 to 642 s each on 16 vCPUs (AMD EPYC, Intel Xeon).", "levels of the glass in our DFT code, once with HSE06 and twice with dielectric-dependent PBE0, 6 runs (100 atoms): 203 to 307 s each on 16 vCPUs (AMD EPYC).", "melt and quench of the film with PET-MAD, 16 runs (127 atoms): 789 to 1,970 s each on 4 vCPUs (AMD EPYC, Intel Xeon).", "relaxation of the sheet on the film with PET-MAD and D3, 16 runs (163 atoms): 282 to 699 s each on 4 vCPUs (AMD EPYC, Intel Xeon).", "r²SCAN+rVV10 relaxation of the stack in our DFT code, 16 runs (163 atoms): 71 to 140 s each on 16 vCPUs (AMD EPYC)."]}